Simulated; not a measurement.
{"formula": "Cu2ZnSiTe2Se2", "space_group": "Fmm2", "property": "elastic stiffness", "method": {"name": "r²SCAN, from the stresses under strains of about 1% with the atoms relaxed, at 0 K", "program": "dft", "known_error": "In our tests of r²SCAN on semiconductors and insulators without moments, the bulk modulus was typically 6% from the measured one (167 crystals), and the shear modulus 4%, mostly too high (57)."}, "notes": ["The constants are the independent ones, in Voigt's notation, with x along a and y in the plane of a and b.", "The first three moduli are a polycrystal's, as Hill's means of Reuss's and Voigt's bounds, and they give the sound speeds and the Debye temperature. The hydrostatic bulk modulus is a single crystal's, in the limit of zero pressure. The minimum conductivity is Cahill's estimate of what vibrations alone would carry in the same solid fully disordered, at high temperature, and isn't the crystal's.", "An elastically stable crystal can still have unstable vibrations.", "The values leave out spin–orbit coupling.", "The remaining notes are on the crystal's structure and ground state.", "r²SCAN puts Cu's and Ag's filled d levels too high, so such a compound's gap is typically 0.6 to 1.1 eV too narrow, and can close."], "structure": {"cell": {"a": 8.094, "b": 8.215, "c": 11.456}, "sites": [["Cu", "8b", 0.25, 0.25, 0], ["Zn", "4a", 0, 0, 0.2297], ["Si", "4a", 0, 0, 0.7298], ["Te", "8c", 0, 0.2421, 0.8653], ["Se", "8d", 0.2351, 0, 0.6103]], "relaxed_in": "r²SCAN", "starting_structure": "a calculated one from the Open Quantum Materials Database"}, "values": {"bulk_modulus_GPa": 62.5, "shear_modulus_GPa": 29.0, "young_modulus_GPa": 75.4, "poisson_ratio": 0.3, "elastically_stable": true, "elastic_constants_GPa": {"C11": 103, "C12": 28.9, "C13": 50.7, "C22": 114, "C23": 49.9, "C33": 86.8, "C44": 38.5, "C55": 40.0, "C66": 18.6}, "density_g_per_cm3": 5.53, "hydrostatic_bulk_modulus_GPa": 62.5, "bulk_modulus_bounds_GPa": [62.5, 62.5], "shear_modulus_bounds_GPa": [27.0, 31.0], "universal_anisotropy_index": 0.74, "bulk_over_shear_modulus": 2.15, "young_moduli_along_x_y_z_GPa": [73.0, 85.5, 49.8], "linear_compressibilities_along_x_y_z_per_TPa": [5.72, 4.99, 5.32], "longitudinal_sound_speed_km_per_s": 4.28, "transverse_sound_speed_km_per_s": 2.29, "mean_sound_speed_km_per_s": 2.56, "debye_temperature_K": 265, "minimum_lattice_thermal_conductivity_W_per_m_K": 0.6}, "ground_state": {"method": "r²SCAN", "program": "dft", "energy_above_hull_meV_per_atom": 48, "magnetic_order": "none"}, "run_times": {"this_property": ["r²SCAN relaxation in a fixed cell for the elastic constants, 6 runs (8 atoms, 12×12×12 k-mesh): from 3.8 min (5 steps) to 5.9 min (6 steps) on 16 vCPUs (AMD EPYC), summing to 28 min."]}}